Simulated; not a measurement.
{"formula": "In2Te3", "space_group": "C2/m", "property": "electric field gradients and quadrupole couplings", "method": {"name": "r²SCAN+rVV10", "program": "dft", "known_error": "In our tests on 74 crystals, 83 quadrupole couplings of various elements lay typically 10% from the measured ones, and within 25% four times in five, though small ones can be far off."}, "notes": ["The gradients are for atoms at rest. Vzz is the tensor's principal value of largest size. A coupling is the size of eQVzz/h, for the isotope's tabulated quadrupole moment Q (Stone, IAEA, INDC(NDS)-0833, 2021). A site's number counts its element's sites in the structure's order.", "Spin–orbit coupling is left out, which can move the gradients at and beside In and Te. In our tests it moved some heavy elements' by next to nothing, and Bi's in Bi₂Se₃ by over half.", "The remaining notes are on the crystal's structure and ground state.", "Without spin–orbit coupling, a narrow gap in r²SCAN+rVV10 of a compound of Sb, Te, Hg or Tl can be too wide as well as too narrow."], "caution": "Some of these results are doubtful; see the notes after them.", "values": {"sites": {"In1": {"Vzz_1e21_V_per_m2": 13.9, "asymmetry": 0.36, "Vzz_axis": "at 72° to its shortest bond (to Te)", "isotope": "115In", "quadrupole_coupling_size_MHz": 260, "highest_NQR_line_MHz": 42.9}, "In2": {"Vzz_1e21_V_per_m2": 3.99, "asymmetry": 0.98, "isotope": "115In", "quadrupole_coupling_size_MHz": 74.5, "highest_NQR_line_MHz": 11.4}, "Te1": {"Vzz_1e21_V_per_m2": -10.4, "asymmetry": 0.09}, "Te2": {"Vzz_1e21_V_per_m2": 23.5, "asymmetry": 0.87}, "Te3": {"Vzz_1e21_V_per_m2": -40.3, "asymmetry": 0.24}}}, "structure": {"cell": {"a": 15.376, "b": 4.34, "c": 10.942, "beta": 103.66}, "sites": [["In", "4i", 0.1497, 0, 0.3879], ["In", "4i", 0.3041, 0, 0.1353], ["Te", "4i", 0.1253, 0, 0.9773], ["Te", "4i", 0.3372, 0, 0.3981], ["Te", "4i", 0.4333, 0, 0.7541]], "relaxed_in": "r²SCAN+rVV10", "starting_structure": "a calculated one from the Alexandria database"}, "ground_state": {"method": "r²SCAN+rVV10", "program": "dft", "energy_above_hull_meV_per_atom": 89, "magnetic_order": "none"}, "notes_on_the_results": {"notes": ["By Löwdin's projections, In1's p orbital along the axis of Vzz holds 0.51 electrons, and the two across it 0.60 each on average; In2's p orbital along the axis of Vzz holds 0.55 electrons, and the two across it 0.58 each on average. These counts move charge from anions to cations, so they compare only between sites with like neighbours, and to about 0.03 electron. In our tests an imbalance of under 0.2 electron followed the gradient poorly.", "Where the asymmetry is near 1, Vzz's sign and axis say little.", "The remaining notes are on the crystal's structure and ground state.", "The crystal lies 89 meV per atom above another structure of this formula, one from our own calculations in space group Cc."]}, "run_times": {"this_property": ["r²SCAN+rVV10 single point with electric field gradients (10 atoms, 120 k-points): 8 s on 16 vCPUs (Intel Xeon).", "r²SCAN+rVV10 single point (10 atoms, 120 k-points): 12 s on 16 vCPUs (Intel Xeon).", "Together these used 5.3 vCPU-minutes."]}}